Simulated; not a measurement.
{"formula": "SrMg2Sb2", "space_group": "P-3m1", "property": "point defect", "of": {"defect": "Sb vacancy"}, "method": {"name": "r²SCAN+rVV10 supercell at one k-point, searched from several starting structures in PBEsol, corrected for its size, and set against HSE06's band edges", "program": "VASP 6.6.1, with our DFT code for the band edges and the permittivity, and pydefect 0.10.1 for the correction", "known_error": "Seven anion vacancies' levels were 0.6 eV from measured ones on average; formation energies were 0.5 eV off for Schottky and Frenkel pairs, nearly all in halides, and a like calculation of neutral oxygen vacancies was 0.8 eV off."}, "notes": ["Charges from +3 to +1 were calculated, in a supercell of 50 atoms whose images lie 11.3 Å apart. There, at one mean-value k-point, away from Γ, VASP relaxed seven defect structures with PBEsol, and then, with r²SCAN+rVV10, the best at each charge that the defect held. A relaxation stops, often at its first step in the second functional, once it is predicted to gain under 4 meV more in the first or 8 meV in the second, and that gain is counted. One that runs out of steps may have up to 50 meV left. The size correction (after Kumagai and Oba) uses a static permittivity of 13.2 to 14.6 by axis.", "The remaining notes are on the crystal's structure and ground state.", "The gap in r²SCAN+rVV10 is typically 20 to 30% too narrow, by our tests.", "With spin–orbit coupling a gap in r²SCAN+rVV10 is usually too narrow, so it needn't be nearer the real one than the gap without."], "caution": "Some of these results are doubtful; see the notes after them.", "structure": {"cell": {"a": 4.708, "c": 7.821}, "sites": [["Sr", "1a", 0, 0, 0], ["Mg", "2d", "1/3", "2/3", 0.3723], ["Sb", "2d", "1/3", "2/3", 0.7429]], "relaxed_in": "r²SCAN+rVV10", "starting_structure": "a measured one from the Crystallography Open Database"}, "values": {"host_band_gap_eV": 1.5, "stable_charges": [2, 1, 0], "further_charges_may_be_stable": true, "transition_levels": [{"charges": "+2/+1", "above_valence_band_eV": 0.07, "below_conduction_band_eV": 1.43}, {"charges": "+1/0", "above_valence_band_eV": 1.48, "below_conduction_band_eV": 0.02, "kind": "shallow donor"}], "formation_energy_with_fermi_level_at_valence_band_top_eV": {"+2": 0.77, "+1": 0.85, "0": 2.32}, "formation_energy_with_fermi_level_in_mid_gap_eV": 1.6, "growth_for_these_energies": {"favours_the_defect": "most", "chemical_potentials_from_elements_at_0_K_eV": {"Sb": -1.85}, "in_equilibrium_with": ["elemental Mg", "solid Sr₂MgSb₂ from OQMD"]}, "opposite_growth": {"chemical_potentials_from_elements_at_0_K_eV": {"Sb": 0.0}, "in_equilibrium_with": ["elemental Sb"], "adds_to_formation_energy_eV": 1.85}, "unpaired_electrons": {"+2": 1, "+1": 0}}, "ground_state": {"method": "r²SCAN+rVV10", "program": "our DFT code", "energy_above_hull_meV_per_atom": 0, "magnetic_order": "none"}, "notes_on_the_results": {"notes": ["Aligned by the mean electrostatic potential, HSE06's valence-band top lies 0.18 eV below r²SCAN+rVV10's, and its conduction-band bottom 0.04 eV above r²SCAN+rVV10's, whose gap is 1.28 eV with the supercell's settings. These values leave out spin–orbit coupling, which narrows the ground state's gap by 0.21 eV. Unless it is said below, a deep level stays put while those edges move, so its depth changes by that edge's shift.", "The level (+1/0) is shallow: no supercell had that charge, and a hydrogen-like model with a calculated band mass of 0.32 free-electron masses binds it by roughly 0.023 eV.", "At a charge of +2, with one unpaired electron, its 4 nearest Mg (at first 2.86 to 2.90 Å away) move about 0.2 Å outwards, and its 3 nearest Sr (at first 3.38 Å away) move about 0.15 Å outwards. At a charge of +1, its 4 nearest Mg (at first 2.86 to 2.90 Å away) move about 0.05 Å inwards, and its 3 nearest Sr (at first 3.38 Å away) move about 0.1 Å outwards.", "No run was made at a charge of 0, so a deeper state there isn't ruled out. No run was made at a negative charge, since the search stops where PBEsol shows no level of the defect's own for more electrons, so such a state isn't ruled out. That near the valence-band top, and at so high a charge, (+2/+1) may not lie in the gap at all, given the error of the correction for the cell's size.", "These numbers aren't settled, and are only for information. With the Fermi level at the valence-band top, the formation energy came out at 1.09 eV at a charge of +3.", "The level (+2/+1) lies inside r²SCAN's own valence band, and would leave the gap if it moved with that edge to HSE06's."]}, "run_times": {"this_property": ["Our DFT code, r²SCAN single point, 2 runs (5 atoms): 5 s (75 k-points) and 7 s (288 k-points) on 4 vCPUs (AMD EPYC).", "Our DFT code, r²SCAN single point with band energies, 2 runs (5 atoms, 75 k-points): 6 s (bands at 22 k-points) and 9 s (bands at 68 k-points) on 4 vCPUs (AMD EPYC).", "Our DFT code, HSE06 single point with band energies (5 atoms, 144 k-points, bands at 1 k-point): 16 s on 16 vCPUs (AMD EPYC).", "Our DFT code, r²SCAN single point with band energies (5 atoms, 144 k-points, bands at 4 k-points): 3 s on 4 vCPUs (AMD EPYC).", "Our DFT code, r²SCAN DFPT Γ-point phonons, permittivity and Born charges with their ground state (5 atoms, 144 k-points, 405-point k-mesh for the density and further k-points of its own for the field's response): 48 s on 16 vCPUs (Intel Xeon).", "pydefect, finite-size charge corrections, 10 runs: 2 to 3 s each on 4 vCPUs (AMD EPYC), summing to 21 s.", "Its runs, timed or not, include those on the perfect crystal, and any on an element, but not those behind its hull of competing phases."]}}